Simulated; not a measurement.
{"fragment": "Al(C2H5)3", "formula": "AlC6H15", "covered_by": "(Cp)*, 5 in the cell, or 3.0 a nm²", "abbreviations": {"Cp": "cyclopentadienyl, C5H5"}, "face": "NiAl(110)", "about": "Part of a network of reactions for the thermal atomic layer deposition of NiAl on itself. The slab was cut from the crystal at rev-vdW-DF2's lattice (a = 2.881 Å), and is 6.2 Å thick, with its lowest 50% of atoms held and Al and Ni outermost. In rev-vdW-DF2 it had the lowest surface energy of 8 endings of 5 low-index faces that aren't polar, each in its smallest cell, at chemical potentials midway between those of the film's equilibria with its two neighbouring solids. In rev-vdW-DF2's tests of this slab with Cl, CO and an adatom, a finer k-mesh than the energies' moved an energy of adsorption by up to 0.02 eV (1.2%), a wider cell (where the site was the same) by 0.01 eV (1.1%), and more held layers by 0.04 eV (2.9%), where the percentages are of those energies' mean size.", "method": "Plane-wave PAW DFT in our DFT code. rev-vdW-DF2 made the structures and vibrations, from starts that learned potentials proposed, and r²SCAN+rVV10, optB88-vdW and RPBE are single points on those structures. optB88-vdW is close kin to rev-vdW-DF2, so their agreement shows little. RPBE has no dispersion, so it binds large fragments too weakly, to the slab and to each other. A star marks what is adsorbed. Energies are electronic, with no zero-point energy unless they say so. PET-MAD ran with D3 dispersion. The slab is Al56Ni56, with its lowest 56 atoms held, in a cell of 1.64 nm² by 27.5 Å, with a dipole correction. Its k-mesh is 2×2 shifted for structures and 3×3 for energies, which are extrapolated from a Gaussian smearing of 0.2 eV. Each energy had a search for lower electronic states. rev-vdW-DF2's also tested for a magnet, and the other methods have spin only where it found one. In a bond or a structure the slab's atoms are marked (s) and the layer's (l), and z is from the slab's highest atom under the layer alone. Atoms count as bonded within 1.22 times the sum of their covalent radii plus 0.1 Å, and hollows of different stacking aren't told apart. Wavenumbers are with the slab held still, so by the reduced mass the stretch of a bond to one of its atoms is too low, by up to about half where that atom is much the lighter. The layer is held still too, so the stretch of a heavy atom's bond to one of its light atoms can be several times too low. The layer's copies are spectators, and whatever the equation names is added to them. Every structure has that same count, which stay whole on the slab but are arranged anew, and its energy is taken against the layer alone, as its own search arranged it, which needn't be the lowest way. What is added can squeeze the spectators into the rest of a small cell, which can cost more than on a wide face at this coverage. Only a metal atom that is added, bare or in a complex, may bond to spectators, and not if one of its ligands is their like. Any other bond to one counts as another species, and so as another step. Whether such a layer would form, or last at a process's temperature, isn't tested here.", "the_layer_alone_in_rev-vdW-DF2": {"copies_by_their_bonds": {"C to 1 Al; C to 1 Al and 1 Ni (×2); C to 1 Ni (×2)": 1, "C to 1 Al; C to 1 Al and 1 Ni; C to 1 Ni (×3)": 1, "C to 1 Ni": 1, "C to 1 Al (×2); C to 1 Ni": 1, "C to 1 Al; C to 1 Ni": 1}}, "known_errors": ["Against 9 binding energies of H, O and small molecules on Ru, Rh and Ir, derived from measurements, the mean absolute error was 0.33 eV (29% of the mean size) in rev-vdW-DF2, 0.49 (43%) in r²SCAN+rVV10, 0.33 (29%) in optB88-vdW and 0.29 (25%) in RPBE. In rev-vdW-DF2, all of them were too strong. RPBE's error is mostly that of NH₃ and two alkanes, which it binds too weakly or not at all. In rev-vdW-DF2, 7 differences between them of over 0.2 eV (0.61 on average) were 25% off, and 100% had the right sign. So rev-vdW-DF2 missed our pass mark (0.2 eV and 25%, with differences under 50% off and 85% right in sign). Trends between faces are barely tested. No measured case had a halogen, a precursor or a large ligand, or was on Mo or a compound.", "In all 26 whole reactions that were checked against tabulated enthalpies (of metal halides, carbonyls and RuO₄), all four methods put the way from the gaseous precursor to the film too far uphill, by a mean 1.6 to 1.9 eV a molecule (47% to 57% of the mean size). Their spread doesn't show this error, and how it's shared among the steps is unknown.", "That check is of clean faces. Among spectators only two values were checked, water's binding among O on Ru and CO's barrier to burning among O on Rh (with 0.44 of a layer, against the measured 0.5), and the mean absolute error was 0.18 eV (20% of the mean size) in rev-vdW-DF2, 0.33 (37%) in r²SCAN+rVV10, 0.18 (21%) in optB88-vdW and 0.27 (30%) in RPBE. These are too few for a pass.", "A lower arrangement may exist. A fragment that is no step's reactant has seldom had such a start.", "Of 161 random states and tops on covered faces, a search twice as long from another seed found one lower by over 0.1 eV for 29 (18%), by 1.12 eV at most, and only a higher one for 25. It found one for 1 of the 2 that had none.", "In 14 random cases with no spin in the narrower cells, VASP's r²SCAN+rVV10 gave the saddles' heights over their two ends within 0.008 eV of this program's on average (1.0% of their mean size), and 0.04 eV at worst."], "search": "The learned potential PET-MAD relaxed 56 starts, and then 48 changes to the lowest. The starts brought the free molecule down onto the layer or into a hole in it, or took its poses from the clean face, so a lower form may lie behind a barrier. Some were set aside, as a spectator rose out of contact with the slab (15 starts); it broke up (3 starts). Another learned potential relaxed the lowest again. DFT relaxed 4 of the proposed structures.", "reaction": "Al(C2H5)3(g) → Al(C2H5)3*", "its_energy_eV": {"covered": {"rev-vdW-DF2": -0.94, "r²SCAN+rVV10": -1.07, "optB88-vdW": -1.12, "RPBE": 0.24, "range": "1.36 eV, 161% of their mean size (0.18 eV without RPBE)", "signs": "differ, but only by RPBE's"}, "clean": {"rev-vdW-DF2": -1.2, "r²SCAN+rVV10": -1.37, "optB88-vdW": -1.25, "RPBE": 0.16}}, "rise_from_the_clean_face_eV": {"rev-vdW-DF2": 0.26, "r²SCAN+rVV10": 0.31, "optB88-vdW": 0.13, "RPBE": 0.08, "range": "0.23 eV, 118% of their mean size (0.18 eV without RPBE)", "signs": "agree"}, "in_rev-vdW-DF2": {"bonded": "it lies clear of the slab; Al to a spectator's C", "bonded_on_the_clean_face": "Al to 2 Al and 2 Ni; C to 1 Al", "bonds_to_the_slab_Å": "none, and the nearest contact is 3.69 Å", "own_bonds_Å": {"Al1–C2": 2.0, "C2–C5": 1.54, "Al1–C9": 2.0, "C9–C12": 1.54, "Al1–C16": 2.0, "C16–C19": 1.54}, "bader_charge_e": -0.02, "bader_charges_e": {"Al1": 2.25, "C2": -0.63, "C5": 0.04, "C9": -0.62, "C12": 0.04, "C16": -0.61, "C19": 0.03}, "work_function_eV": {"the_layer_alone": 3.87, "with_it": 4.39}, "wavenumbers_cm-1": "22 36 48 70 74 81 100 106 113 118 125 157 188 219 242 267 303 311 465 524 544 605 614 622 888 889 902 927 933 936 980 987 990 1166 1169 1175 1211 1214 1219 1354 1355 1357 1392 1396 1400 1440 1441 1446 1454 1457 1459 2877 2881 2892 2894 2906 2908 2911 2916 2927 2937 2950 2961 2963 2963 2983", "to_the_nearest_spectators_Å": ["Al1–C(l) 2.39", "H20–H(l) 2.38", "H21–H(l) 2.39"], "structure_Å": "Al1 0.00 0.00 5.04; C2 -0.47 -1.93 5.21; H3 -0.99 -2.30 4.30; H4 -1.25 -1.96 6.00; C5 0.65 -2.91 5.60; H6 1.14 -2.61 6.54; H7 1.44 -2.94 4.83; H8 0.29 -3.94 5.74; C9 1.55 0.68 6.09; H10 1.21 0.72 7.15; H11 2.37 -0.06 6.09; C12 2.11 2.06 5.70; H13 1.31 2.82 5.65; H14 2.87 2.44 6.40; H15 2.58 2.04 4.70; C16 -1.57 1.24 5.01; H17 -1.32 2.22 4.56; H18 -1.73 1.48 6.08; C19 -2.90 0.72 4.43; H20 -3.77 1.34 4.71; H21 -2.89 0.71 3.32; H22 -3.12 -0.31 4.76; C(l) 0.88 0.45 2.87; H(l) -4.48 2.55 2.79; H(l) -2.47 -1.37 2.22"}, "notes": ["Some of the clean face's values are from a cell of another width.", "Al(C2H5)3* is bound differently on the clean face (Al to 2 Al and 2 Ni; C to 1 Al), so the two faces' values are of unlike states."], "run_times": ["a search for a fragment's layers with the learned potential PET-MAD (212 atoms): 7,617 s on 16 vCPUs (AMD EPYC).", "anneals by molecular dynamics, and relaxations with a learned potential, and not DFT (162 atoms): 103 s on one shared H100.", "relaxations with a learned potential, and not DFT, 2 runs (162 to 184 atoms): 2 s each on one shared H100.", "rev-vdW-DF2 relaxation of a slab in our DFT code, 8 runs (162 to 184 atoms): 268 to 586 s each on 16 vCPUs (AMD EPYC).", "rev-vdW-DF2 single point on a slab in our DFT code, with a search for lower electronic states, 5 runs (162 to 184 atoms): 40 to 792 s each on 16 vCPUs (AMD EPYC, Intel Xeon).", "a search for a fragment's poses with the learned potential PET-MAD (134 atoms): 1,502 s on 16 vCPUs (AMD EPYC).", "a search for a fragment's poses among spectators with the learned potential PET-MAD (184 atoms): 6,469 s on 16 vCPUs (Intel Xeon).", "r²SCAN+rVV10 single point on a slab in our DFT code, with a search for lower electronic states, 4 runs (162 to 184 atoms): 246 to 861 s each on 16 vCPUs (AMD EPYC, Intel Xeon).", "optB88-vdW single point on a slab in our DFT code, with a search for lower electronic states, 4 runs (162 to 184 atoms): 82 to 173 s each on 16 vCPUs (AMD EPYC).", "RPBE single point on a slab in our DFT code, with a search for lower electronic states, 4 runs (162 to 184 atoms): 63 to 91 s each on 16 vCPUs (AMD EPYC).", "a run of our DFT code that needed more memory (184 atoms): 943 s on 16 vCPUs (AMD EPYC).", "rev-vdW-DF2 single point on a slab in our DFT code, with a search for lower electronic states (184 atoms): 376 s on 32 vCPUs (AMD EPYC).", "rev-vdW-DF2 force constants of an adsorbate by finite differences in our DFT code, 4 runs (184 atoms): 897 to 2,811 s each on 16 vCPUs (AMD EPYC, Intel Xeon).", "rev-vdW-DF2 relaxation with a molecule's height held in our DFT code, with the learned potential PET-MAD choosing the steps (184 atoms): 778 s on 16 vCPUs (Intel Xeon)."]}